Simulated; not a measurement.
{"fragment": "H2", "formula": "H2", "covered_by": "SiCl*, 6 in the cell, or 5.4 a nm²", "face": "Mo(321)", "about": "Part of a network of reactions for the thermal atomic layer deposition of Mo on itself. The slab was cut from the crystal at rev-vdW-DF2's lattice (a = 3.149 Å), and is 8.2 Å thick, with its lowest 45% of atoms held. It has narrow (110) terraces, between close-packed steps. In rev-vdW-DF2's tests of this slab with Cl, CO and an adatom, a finer k-mesh than the energies' moved an energy of adsorption by up to 0.02 eV (0.9%), a wider cell (where the site was the same) by 0.010 eV (0.5%), and more held layers by 0.007 eV (0.4%), where the percentages are of those energies' mean size.", "method": "Plane-wave PAW DFT in our DFT code. rev-vdW-DF2 made the structures and vibrations, from starts that learned potentials proposed, and r²SCAN+rVV10, optB88-vdW and RPBE are single points on those structures. optB88-vdW is close kin to rev-vdW-DF2, so their agreement shows little. RPBE has no dispersion, so it binds large fragments too weakly, to the slab and to each other. A star marks what is adsorbed. Energies are electronic, with no zero-point energy unless they say so. PET-MAD ran with D3 dispersion. The slab is Mo66, with its lowest 30 atoms held, in a cell of 1.11 nm² by 25 Å, with a dipole correction. Its k-mesh is 2×2 shifted for structures and 3×3 for energies, which are extrapolated from a Gaussian smearing of 0.2 eV. Each energy had a search for lower electronic states. rev-vdW-DF2's also tested for a magnet, and the other methods have spin only where it found one. In a bond or a structure the slab's atoms are marked (s) and the layer's (l), and z is from the slab's highest atom under the layer alone. Atoms count as bonded within 1.22 times the sum of their covalent radii plus 0.1 Å, and hollows of different stacking aren't told apart. Wavenumbers are with the slab held still, so by the reduced mass the stretch of a bond to one of its atoms is too low, by up to about half where that atom is much the lighter. The layer is held still too, so the stretch of a heavy atom's bond to one of its light atoms can be several times too low. The layer's copies are spectators, and whatever the equation names is added to them. Every structure has that same count, which stay whole on the slab but are arranged anew, and its energy is taken against the layer alone, as its own search arranged it, which needn't be the lowest way. What is added can squeeze the spectators into the rest of a small cell, which can cost more than on a wide face at this coverage. Only a metal atom that is added, bare or in a complex, may bond to spectators, and not if one of its ligands is their like. Any other bond to one counts as another species, and so as another step. Whether such a layer would form, or last at a process's temperature, isn't tested here.", "the_layer_alone_in_rev-vdW-DF2": {"copies_by_their_bonds": {"Cl to 1 Mo; Si to 6 Mo": 4, "Si to 4 Mo": 2}, "contacts_of_bonding_length_between_copies": {"Si–Si": 2}}, "known_errors": ["Against 9 binding energies of H, O and small molecules on Ru, Rh and Ir, derived from measurements, the mean absolute error was 0.33 eV (29% of the mean size) in rev-vdW-DF2, 0.49 (43%) in r²SCAN+rVV10, 0.33 (29%) in optB88-vdW and 0.29 (25%) in RPBE. In rev-vdW-DF2, all of them were too strong. RPBE's error is mostly that of NH₃ and two alkanes, which it binds too weakly or not at all. In rev-vdW-DF2, 7 differences between them of over 0.2 eV (0.61 on average) were 25% off, and 100% had the right sign. So rev-vdW-DF2 missed our pass mark (0.2 eV and 25%, with differences under 50% off and 85% right in sign). Trends between faces are barely tested. No measured case had a halogen, a precursor or a large ligand, or was on Mo or a compound.", "That check is of clean faces. Among spectators only two values were checked, water's binding among O on Ru and CO's barrier to burning among O on Rh (with 0.44 of a layer, against the measured 0.5), and the mean absolute error was 0.18 eV (20% of the mean size) in rev-vdW-DF2, 0.33 (37%) in r²SCAN+rVV10, 0.18 (21%) in optB88-vdW and 0.27 (30%) in RPBE. These are too few for a pass.", "A lower arrangement may exist. A fragment that is no step's reactant has seldom had such a start.", "Of 161 random states and tops on covered faces, a search twice as long from another seed found one lower by over 0.1 eV for 29 (18%), by 1.12 eV at most, and only a higher one for 25. It found one for 1 of the 2 that had none.", "In 14 random cases with no spin in the narrower cells, VASP's r²SCAN+rVV10 gave the saddles' heights over their two ends within 0.008 eV of this program's on average (1.0% of their mean size), and 0.04 eV at worst."], "search": "The learned potential PET-MAD relaxed 56 starts, and then 32 changes to the lowest. The starts brought the free molecule down onto the layer or into a hole in it, or took its poses from the clean face, so a lower form may lie behind a barrier. Some were set aside, as a spectator broke up (28 starts); it left the surface (3 starts); it broke up (2 starts); it bonded to a spectator (1 start). Another learned potential relaxed the lowest again. DFT relaxed 3 of the proposed structures.", "reaction": "H2(g) → H2*", "its_energy_eV": {"covered": {"rev-vdW-DF2": -0.39, "r²SCAN+rVV10": -0.49, "optB88-vdW": -0.35, "RPBE": -0.11, "range": "0.38 eV, 113% of their mean size (0.14 eV without RPBE)", "signs": "agree"}, "clean": {"rev-vdW-DF2": -0.44, "r²SCAN+rVV10": -0.57, "optB88-vdW": -0.41, "RPBE": -0.27}}, "rise_from_the_clean_face_eV": {"rev-vdW-DF2": 0.05, "r²SCAN+rVV10": 0.08, "optB88-vdW": 0.06, "RPBE": 0.16, "range": "0.11 eV, of values near zero (0.03 eV without RPBE)", "signs": "agree"}, "entrance": "PET-MAD pressed the molecule through the layer onto the slab and lifted it off in several ways, and DFT relaxed only the highest point of the lowest one or two, with the height of its centre held and springs that keep its bonds from stretching far, which can raise it. A point whose layer then moved by over 0.8 Å is passed over, so the easiest way in may be lower. It lay 3.8 Å from the slab, and at -0.08 eV against the free molecule in rev-vdW-DF2. So no clear barrier over the gas was seen, but the potential may hide one further in.", "in_rev-vdW-DF2": {"bonded": "H to 1 Mo (×2)", "bonded_on_the_clean_face": "H to 1 Mo (×2)", "bonds_to_the_slab_Å": {"H1–Mo(s)": [1.95], "H2–Mo(s)": [1.95]}, "own_bonds_Å": {"H1–H2": 0.83}, "bader_charge_e": -0.08, "bader_charges_e": {"H1": -0.03, "H2": -0.04}, "work_function_eV": {"the_layer_alone": 5.16, "with_it": 5.12}, "wavenumbers_cm-1": "306 339 395 790 1367 3054", "to_the_nearest_spectators_Å": ["H2–Si(l) 3.01", "H2–Cl(l) 3.11", "H2–Si(l) 3.61"], "structure_Å": "H1 0.00 0.00 1.54; H2 0.04 0.80 1.77; Mo(s) 0.49 0.88 -0.13; Si(l) 1.32 3.25 0.58; Cl(l) 3.04 0.12 2.22; Si(l) -3.38 1.81 1.24"}, "doubts": ["Some of these results are doubtful; see the notes after them."], "notes_on_the_results": {"doubts": ["In rev-vdW-DF2 1 of 3 starts of H2* didn't stay as they were. The lowest of those bonded to a spectator, or changed or pushed off one, 1.49 eV below the given state, which may be short-lived.", "On PET-MAD 10 of 56 starts of H2* broke up, so it may split where it reaches the slab, as most of those starts put it in a ready hole in the layer. Its state is only the lowest that stayed whole.", "On PET-MAD 8 of 40 starts of H2* on the clean face broke up, so it may split as it lands. Its state is only the lowest that stayed whole.", "The layer itself may not last. In rev-vdW-DF2 a structure of it in which a copy broke up lay 0.75 eV lower, and was set aside."]}, "run_times": ["a search for a fragment's layers with the learned potential PET-MAD (94 atoms): 3,920 s on 16 vCPUs (AMD EPYC).", "anneals by molecular dynamics, and relaxations with a learned potential, and not DFT (78 atoms): 96 s on one shared H100.", "relaxations with a learned potential, and not DFT, 2 runs (78 to 80 atoms): 1 s each on one shared H100.", "rev-vdW-DF2 relaxation of a slab in our DFT code, 7 runs (78 to 80 atoms): 102 to 1,286 s each on 16 vCPUs (AMD EPYC, Intel Xeon).", "rev-vdW-DF2 single point on a slab in our DFT code, with a search for lower electronic states, 6 runs (78 to 80 atoms): 28 to 508 s each on 16 vCPUs (AMD EPYC, Intel Xeon).", "a search for a fragment's poses with the learned potential PET-MAD (68 atoms): 191 s on 16 vCPUs (AMD EPYC).", "a search for a fragment's poses among spectators with the learned potential PET-MAD (80 atoms): 715 s on 16 vCPUs (Intel Xeon).", "r²SCAN+rVV10 single point on a slab in our DFT code, with a search for lower electronic states, 4 runs (78 to 80 atoms): 179 to 231 s each on 16 vCPUs (AMD EPYC).", "optB88-vdW single point on a slab in our DFT code, with a search for lower electronic states, 4 runs (78 to 80 atoms): 68 to 207 s each on 16 vCPUs (AMD EPYC, Intel Xeon).", "RPBE single point on a slab in our DFT code, with a search for lower electronic states, 4 runs (78 to 80 atoms): 55 to 180 s each on 16 vCPUs (AMD EPYC, Intel Xeon).", "rev-vdW-DF2 force constants of an adsorbate by finite differences in our DFT code (80 atoms): 540 s on 16 vCPUs (Intel Xeon).", "rev-vdW-DF2 relaxation with a molecule's height held in our DFT code, with the learned potential PET-MAD choosing the steps, 2 runs (80 atoms): 121 to 425 s each on 16 vCPUs (AMD EPYC, Intel Xeon)."]}